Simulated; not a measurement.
{"formula": "Tl2CaSnO6", "space_group": "R3", "property": "spin–orbit splittings at the band edges", "method": {"name": "r²SCAN with spin–orbit coupling", "program": "dft", "known_error": "In our tests on 11 semiconductors with no atom heavier than tellurium, r²SCAN's split-off energies were typically 5% under the measured ones (in Carrier and Wei, arXiv:cond-mat/0403409), while its gaps are usually too narrow, and its spin splittings have had only one test against measurement (Sakano et al., arXiv:1205.3005)."}, "notes": ["The bands, and so the gap, were made self-consistent with spin–orbit coupling, with no atom moved.", "Coordinates of k are in the reciprocal axes of the conventional cell.", "The remaining notes are on the crystal's structure and ground state.", "The gap of an oxide of Zn, Cd, In or tetravalent Sn in r²SCAN is often half the real one."], "caution": "Some of these results are doubtful; see the notes after them.", "structure": {"cell": {"a": 5.665, "c": 14.91}, "sites": [["Tl", "3a", 0, 0, 0], ["Tl", "3a", 0, 0, 0.4964], ["Ca", "3a", 0, 0, 0.2195], ["Sn", "3a", 0, 0, 0.7118], ["O", "9b", 0.0358, 0.3355, 0.7791], ["O", "9b", 0.0542, 0.6687, 0.2866]], "relaxed_in": "r²SCAN", "starting_structure": "a calculated one from the Alexandria database"}, "values": {"r²SCAN_gap_without_the_coupling_eV": 1.04, "r²SCAN_gap_with_the_coupling_eV": 1.01, "valence_top_at": "near k = (0, 0, 0.25)", "conduction_bottom_at": "Γ", "valence_spin_splitting_meV": 17, "valence_spin_splitting_coefficient_α_eV_Å": 0.08, "conduction_spin_splitting_meV": 0, "conduction_spin_splitting_coefficient_α_eV_Å": 0.1}, "ground_state": {"method": "r²SCAN", "program": "dft", "energy_above_hull_meV_per_atom": 26, "magnetic_order": "none"}, "notes_on_the_results": {"notes": ["r²SCAN's gap with the coupling, 1.01 eV, is well under HSE06's with spin–orbit coupling, 1.79, which can make the spin splittings many times too large.", "Without the coupling, neither edge is a threefold level that lies clear of the other bands, so no split-off energy is given.", "Spins at the valence edge: the band's two branches lie 17 meV apart. The edge lies 0.105 Å⁻¹ from Γ, where time reversal makes them meet, and 4.8 meV higher than the band there. Near Γ they part by 2αk, with a linear coefficient α of 0.08 eV Å along [0 0 1] and next to nothing across it. The spins keep mostly to one axis, along [0 0 1]. Their component along it makes up 100% of their squared length, with each direction of k weighted by its splitting squared. But the spin–orbit field that splits the branches keeps less to one axis than the spins do, since they follow it more fully along some axes than along others. The field's share, which is the largest α² over the sum of α² along α's three principal axes, is 96%, and counts as the overall share. Rashba's pattern makes up 0% of the spins' squared length, with the same weights.", "Spins at the conduction edge: the band's two branches lie within 1 meV of each other. Near Γ they part by 2αk, with a linear coefficient α of 0.10 eV Å across [0 0 1] and next to nothing along it. The spins circle round the point at right angles to k, in Rashba's pattern. Their component along any one axis makes up at most 50% of their squared length, with each direction of k weighted by its splitting squared. Rashba's pattern makes up 100% of the spins' squared length, with the same weights."]}, "run_times": {"this_property": ["r²SCAN+SOC single point with band energies (10 atoms, 4×4×4 k-mesh, with a search for the band edges over many further k-points): 23 s on 16 vCPUs (Intel Xeon)."]}}